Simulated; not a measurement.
{"formula": "La2ScSn2", "space_group": "P4/mbm", "property": "Bader charges", "method": {"name": "r²SCAN, with Bader's analysis of the density", "program": "our DFT code", "known_error": "In our tests on over 100 crystals, our DFT code's and VASP's mean charges of an element differed by 0.01 e in the median, and by about 0.3 e at most, in perchlorates, where our DFT code's match a calculation with all the electrons."}, "notes": ["A Bader charge is not an oxidation state: in a salt it's usually smaller, and in an alloy it also counts how the atoms share the space.", "Our own script averages the atoms' charges, and gives any maximum of the density on a bond between two like atoms of a non-metal or metalloid to those atoms.", "Electrons between the atoms, as in an electride, count as an atom's unless the density has a maximum there.", "The values leave out spin–orbit coupling."], "caution": "The crystal's structure or ground state is in some doubt; see the notes after the results.", "values": {"mean_charges_e": {"La": 1.26, "Sc": 0.88, "Sn": -1.7}, "mean_basin_volumes_Å3": {"La": 26.5, "Sc": 22.6, "Sn": 38.6}}, "structure": {"cell": {"a": 7.984, "c": 4.791}, "sites": [["La", "4g", 0.1727, 0.6727, 0], ["Sc", "2b", 0, 0, 0.5], ["Sn", "4h", 0.3678, 0.8678, 0.5]], "relaxed_in": "r²SCAN", "starting_structure": "a calculated one from the Alexandria database"}, "ground_state": {"method": "r²SCAN", "program": "our DFT code", "energy_above_hull_meV_per_atom": 44, "magnetic_order": "ferromagnetic", "kind_of_order_is_decided_in_this_method": false}, "notes_on_the_results": {"notes": ["The remaining notes are on the crystal's structure and ground state.", "The magnetic order is undecided, since a rougher run with opposed spins, which are slight within the atomic spheres, ended near or below parallel spins and wasn't followed up. DFT often gives a metal weak moments that the real one lacks, so this one's may not be real."]}, "run_times": {"this_property": ["Our DFT code, r²SCAN single point with Bader charges (10 atoms, 384 k-points, spin-polarised): 49 s on 16 vCPUs (AMD EPYC)."]}}